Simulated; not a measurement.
{"material": "GaN with Y on 25% of the cation sites, stress-free", "series": ["GaN with 12 X on cation sites, in a cell of 48 formula units, stress-free: the element X changes", "GaN with n Y on cation sites, in a cell of 48 formula units, stress-free: the number n changes"], "method": "Plane-wave PAW DFT in our DFT code, with static nuclei, in a neutral periodic cell of 48 formula units, Ga36Y12N48. Structures were searched with the learned potential PET-MAD, which also proposed the steps, and relaxed on r²SCAN+rVV10's forces at the k-point (¼, ¼, ¼). Values in r²SCAN, PBEsol and LDA are each relaxed again in that functional, on its own lattice, and HSE06's are single points on the r²SCAN+rVV10 structures. Energies, gaps and charges are taken on four k-points that include Γ, after a search for lower electronic states, which also tries spin in the main method, and in the others if the gap is narrow. A gap is between the last filled and the first empty level there, a defect's included. The smooth cutoff is centred at 570 eV, or 510 eV in HSE06. The cell's size and c/a are free, and it keeps its hexagonal shape. The cations are in one fixed quasi-random arrangement. Coordinations are Hoppe's effective ones, with their weighted bond lengths. The dopants' and vacancies' sites aren't searched again in the reversed state, so it can differ in energy. Uniform reversal is a climbing elastic band on which the columns of atoms along c are held in step. The atoms are otherwise free. A barrier is its top over the starting state. That top wasn't tested for a second unstable direction, so a lower way may lie beside it. The polarisation is half the charge that a reversal moves along c, by Berry phases. Those phases, and the images' and the reversed state's energies, are at (¼, ¼, ¼). The steepest slope is the field along c at which the band's own path would run downhill throughout. Nothing is relaxed in a field, so it only estimates the intrinsic coercive field. Real films switch by nuclei and moving walls, at lower fields. The free path holds no atoms, and its barrier depends on the cell's size. It was searched with PET-MAD, on which its way between the saddles rests. The other methods have only the saddle that is highest in the main one.", "known_errors": ["The checks against measurements give mean differences, for r²SCAN+rVV10 unless another method is named. Our marks were set beforehand. A value's is in brackets, and changes between compositions or stresses have to be within 50% of their size, with 80% going the right way.", "The polarisation, against the remanent one of AlScN, AlBN, AlYN, AlGdN, GaScN and ZnMgO films: 7% off on 15 values (mark 10%); the changes are 37% off; 6 of 6 go the right way. This met our marks.", "The steepest slope of a uniform reversal's energy against its polarisation, in stress-free cells, against alloy films' coercive fields: 4.0 times as large on 9 values (mark 50%). This missed our marks. In clamped AlScN it's 6 times. Films switch by nuclei and moving walls.", "That slope's relative changes, against those of coercive fields: the changes are 39% off; 12 of 14 go the right way. This met our marks.", "Barriers have no measured values. Other dopants weren't checked, nor the effects of vacancies.", "VASP's r²SCAN+rVV10 differs by 1% on 6 barriers (of 228 meV per formula unit on average).", "In undoped crystals, on 24 barriers (of 409 meV per formula unit on average), the differences from the RPA are 3% for r²SCAN+rVV10, 4% for r²SCAN, 8% for PBEsol, 4% for LDA and 2% for HSE06.", "The free path is searched twice, the second time harder, and the lower sound one is kept. ", "Our DFT code warns that the Berry phases' mesh is coarse, but 2×2×4 k-points changed 7 polarisations by 0.2% at most.", "Another quasi-random arrangement of the dopants changed 12 uniform barriers by 4% on average, and 19 meV per formula unit at most."], "starting_state": {"r²SCAN+rVV10": {"a_A": 3.341, "c_A": 5.268, "c_over_a": 1.577, "mean_u": 0.3863, "least_and_most_buckling_of_a_column_A": [0.27, 0.72], "volume_per_cation_site_A3": 25.46, "by_element": {"Ga": {"coordination": 4.0, "bond_A": 1.965, "bader_charge_e": 1.63}, "Y": {"coordination": 4.0, "bond_A": 2.227, "bader_charge_e": 1.99}, "N": {"coordination": 3.7, "bond_A": 1.998, "bader_charge_e": -1.72}}}, "gap_eV": {"r²SCAN+rVV10": 2.25, "HSE06": 3.09}}, "uniform_reversal": {"by the layered hexagonal structure": {"motion": "Each buckled layer flattens, and buckles the other way.", "barrier_meV_per_formula_unit": {"r²SCAN+rVV10": 311.0, "r²SCAN": 317.5, "PBEsol": 283.6, "LDA": 294.0, "HSE06": 313.3}, "polarisation_uC_per_cm2": {"r²SCAN+rVV10": 113.0, "r²SCAN": 112.7, "PBEsol": 113.0, "LDA": 115.0}, "steepest_slope_as_a_field_there_and_back_MV_per_cm": {"r²SCAN+rVV10": [28.3, 26.4], "r²SCAN": [28.1, 26.0], "PBEsol": [26.1, 24.6], "LDA": [27.5, 25.8]}, "reversed_state's_energy_meV_per_formula_unit": {"r²SCAN+rVV10": 9.7, "r²SCAN": 9.6, "PBEsol": 8.7, "LDA": 9.2}, "r²SCAN+rVV10": {"anions'_mean_travel_against_the_cations_A": 1.197, "effective_charge_of_an_anion_over_that_travel_e": -3.0, "images": {"charge_switched_uC_per_cm2": [0.0, 5.8, 14.5, 28.8, 51.0, 79.9, 112.8, 143.7, 172.1, 195.3, 210.7, 220.0, 226.1], "energy_meV_per_formula_unit": [0.0, 11.5, 49.0, 111.8, 195.7, 276.5, 310.8, 280.8, 205.4, 121.6, 58.3, 21.0, 9.7], "largest_force_left_eV_per_A": 0.04}}, "top": {"r²SCAN+rVV10": {"a_A": 3.478, "c_A": 4.764, "c_over_a": 1.37, "mean_u": 0.4999, "least_and_most_buckling_of_a_column_A": [-0.01, 0.02], "volume_per_cation_site_A3": 24.95, "by_element": {"Ga": {"coordination": 3.6, "bond_A": 1.975, "bader_charge_e": 1.64}, "Y": {"coordination": 4.6, "bond_A": 2.252, "bader_charge_e": 1.99}, "N": {"coordination": 3.5, "bond_A": 2.02, "bader_charge_e": -1.73}}}, "gap_eV": {"r²SCAN+rVV10": 1.5, "HSE06": 2.24}}}}, "lowest_free_path_found": {"search": "PET-MAD relaxed 10 paths, towards 1 reversed state. The one that was kept, by its r²SCAN+rVV10 top, began as the route by the layered hexagonal structure, taken by single columns. It has 18 high summits in PET-MAD, of which r²SCAN+rVV10 refined 1.", "barrier_meV_per_formula_unit": {"r²SCAN+rVV10": 87.0, "r²SCAN": 80.4, "PBEsol": 81.4, "LDA": 88.0, "HSE06": 76.6}, "r²SCAN+rVV10": {"barrier_eV_per_cell": 4.18, "barrier_over_the_lowest_uniform_one": 0.28, "columns_at_the_top": {"under a fifth of the way": 8, "on their way": 1, "over four fifths of the way": 15}}, "top": {"r²SCAN+rVV10": {"a_A": 3.352, "c_A": 5.371, "c_over_a": 1.602, "mean_u": 0.5371, "least_and_most_buckling_of_a_column_A": [-0.76, 0.75], "volume_per_cation_site_A3": 26.13, "by_element": {"Ga": {"coordination": 3.9, "bond_A": 1.958, "bader_charge_e": 1.63}, "Y": {"coordination": 4.1, "bond_A": 2.242, "bader_charge_e": 2.01}, "N": {"coordination": 3.6, "bond_A": 1.993, "bader_charge_e": -1.72}}}, "gap_eV": {"r²SCAN+rVV10": 1.87, "HSE06": 2.67}}}, "changes": {"from": "GaN, stress-free", "the barrier to uniform reversal by the layered hexagonal structure, in meV per formula unit": {"r²SCAN+rVV10": -179.2, "r²SCAN": -177.9, "PBEsol": -184.5, "LDA": -193.0, "HSE06": -176.4, "methods_agree_on_the_sign": "yes"}, "the barrier on the lowest free path found, in meV per formula unit": {"r²SCAN+rVV10": -39.2, "r²SCAN": -39.6, "PBEsol": -37.1, "LDA": -38.6, "HSE06": -39.8, "methods_agree_on_the_sign": "yes"}, "the polarisation that reverses by the layered hexagonal structure, in μC/cm²": {"r²SCAN+rVV10": -21.2, "r²SCAN": -20.8, "PBEsol": -20.7, "LDA": -21.6, "methods_agree_on_the_sign": "yes"}}, "r²SCAN+rVV10_structure_at_the_top_by_the_layered_hexagonal_structure": {"cell_A": [[10.434, 0.0, 0.0], [0.0, 12.048, 0.0], [0.0, 0.0, 9.528]], "fractional_positions": {"Ga": "0.9939 0.0089 0.9684; 0.1519 0.2553 0.9730; 0.9982 0.1621 0.2287; 0.1623 0.4128 0.2154; 0.9946 0.0015 0.4746; 0.1507 0.2514 0.4690; 0.9890 0.1704 0.7148; 0.1485 0.4178 0.7241; 0.9953 0.4983 0.9695; 0.0041 0.6718 0.2341; 0.1553 0.9226 0.2228; 0.9939 0.5002 0.4717; 0.1576 0.7537 0.4726; 0.9917 0.6666 0.7090; 0.1547 0.9206 0.7202; 0.3250 0.1741 0.2234; 0.4992 0.4081 0.2276; 0.5085 0.2462 0.4723; 0.3316 0.4952 0.9694; 0.5071 0.7395 0.9625; 0.5056 0.9226 0.2249; 0.5094 0.7514 0.4793; 0.5097 0.9129 0.7181; 0.8398 0.2519 0.9699; 0.6733 0.1575 0.2323; 0.6743 0.9970 0.4751; 0.8322 0.2462 0.4737; 0.6769 0.1622 0.7165; 0.8398 0.4183 0.7176; 0.6729 0.5052 0.9703; 0.8354 0.7462 0.9681; 0.8438 0.9187 0.2340; 0.6743 0.4989 0.4720; 0.8388 0.7528 0.4732; 0.6833 0.6719 0.7143; 0.8405 0.9167 0.7093", "Y": "0.1459 0.7529 0.9698; 0.3316 0.9999 0.9751; 0.5086 0.2532 0.9859; 0.3333 0.9967 0.4691; 0.3210 0.1764 0.7189; 0.5151 0.4189 0.7199; 0.3336 0.6669 0.2206; 0.3233 0.4854 0.4675; 0.3316 0.6714 0.7186; 0.6802 0.9900 0.9699; 0.8379 0.4114 0.2242; 0.6726 0.6719 0.2264", "N": "0.9984 0.0049 0.2241; 0.1564 0.2481 0.2208; 0.9971 0.1618 0.4751; 0.1378 0.4067 0.4617; 0.9963 0.0072 0.7190; 0.1356 0.2620 0.7224; 0.9943 0.1703 0.9688; 0.1599 0.4196 0.9784; 0.0160 0.5137 0.2219; 0.1547 0.7630 0.2212; 0.0011 0.6630 0.4766; 0.1457 0.9120 0.4679; 0.9962 0.5047 0.7190; 0.1445 0.7600 0.7201; 0.9757 0.6523 0.9666; 0.1464 0.9314 0.9743; 0.3338 0.0054 0.2233; 0.5016 0.2419 0.2310; 0.3274 0.1875 0.4703; 0.5205 0.4081 0.4737; 0.3303 0.9861 0.7186; 0.5197 0.2373 0.7232; 0.3134 0.1834 0.9725; 0.5045 0.4338 0.9705; 0.3328 0.4768 0.2210; 0.5009 0.7695 0.2297; 0.3299 0.6786 0.4721; 0.5205 0.9112 0.4817; 0.3137 0.4855 0.7180; 0.5237 0.7514 0.7120; 0.3422 0.6590 0.9692; 0.5023 0.8941 0.9612; 0.6725 0.9953 0.2279; 0.8352 0.2313 0.2409; 0.6673 0.1596 0.4673; 0.8335 0.4166 0.4752; 0.6766 0.9993 0.7174; 0.8299 0.2531 0.7028; 0.6920 0.1697 0.9801; 0.8356 0.4127 0.9668; 0.6508 0.4907 0.2168; 0.8544 0.7613 0.2415; 0.6719 0.6625 0.4739; 0.8359 0.9188 0.4741; 0.6935 0.5141 0.7260; 0.8384 0.7560 0.7003; 0.6740 0.6684 0.9679; 0.8579 0.9009 0.9693"}}, "run_times": ["one route's r²SCAN+rVV10 relaxations and elastic bands in our DFT code, with starts and steps from PET-MAD (96 atoms): 813 s on 4 vCPUs (AMD EPYC).", "a search for paths with PET-MAD, and its r²SCAN+rVV10 saddles in our DFT code (96 atoms): 2,721 s on 8 vCPUs (AMD EPYC).", "a search for paths with PET-MAD, and its r²SCAN+rVV10 saddles in our DFT code (96 atoms): 4,851 s on 16 vCPUs (AMD EPYC).", "r²SCAN+rVV10 single points in our DFT code, with a search for lower electronic states and Bader charges (96 atoms): 585 s on 16 vCPUs (AMD EPYC).", "the phases, bands and saddle relaxed again in r²SCAN, in our DFT code, with steps from PET-MAD (96 atoms): 734 s on 8 vCPUs (AMD EPYC).", "r²SCAN single points in our DFT code, with a search for lower electronic states (96 atoms): 208 s on 16 vCPUs (AMD EPYC).", "the phases, bands and saddle relaxed again in PBEsol, in our DFT code, with steps from PET-MAD (96 atoms): 597 s on 8 vCPUs (AMD EPYC).", "PBEsol single points in our DFT code, with a search for lower electronic states (96 atoms): 67 s on 16 vCPUs (AMD EPYC).", "the phases, bands and saddle relaxed again in LDA, in our DFT code, with steps from PET-MAD (96 atoms): 652 s on 8 vCPUs (AMD EPYC).", "LDA single points in our DFT code, with a search for lower electronic states (96 atoms): 71 s on 16 vCPUs (AMD EPYC).", "HSE06 single points in our DFT code, with a search for lower electronic states (96 atoms): 42 s on one H200.", "r²SCAN+rVV10 single points in our DFT code, with a search for lower electronic states and Berry phases (96 atoms): 518 s on 8 vCPUs (AMD EPYC).", "r²SCAN single points in our DFT code, with a search for lower electronic states and Berry phases (96 atoms): 409 s on 16 vCPUs (Intel Xeon).", "PBEsol single points in our DFT code, with a search for lower electronic states and Berry phases (96 atoms): 109 s on 16 vCPUs (AMD EPYC).", "LDA single points in our DFT code, with a search for lower electronic states and Berry phases (96 atoms): 94 s on 16 vCPUs (AMD EPYC)."]}